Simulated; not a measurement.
{"material": "amorphous SiO₂/largely crystalline HfO₂ with an oxide layer of 75% Ga and 25% Eu", "family": "dipole layers between amorphous silica and largely crystalline hafnia", "design": {"dopant": "Eu", "codopant": "Ga", "share": 75}, "added_cations_1e14_per_cm2": {"Eu": 1.81, "Ga": 5.44}, "method": "Learned potentials made this structure. NEP89 quenched the two films, and PET-MAD relaxed them, and then, with every mass set to 25 u, melted the middle of the stack at 5000 K, held it at 3200 K for 4.5 ps, cooled it to 1400 K in 9 ps and then to 100 K, and relaxed it. r²SCAN in VASP at 420 eV (PAW, Γ point, dipole correction) then relaxed it for up to 12 steps, towards 0.12 eV/Å. Atoms tagged 0 stayed where the potentials put them, and those tagged 2 moved as one body. A threshold shift is the vacuum step of a blank, which is the same stack with a layer of HfO₂, less this stack's. The learned potential is poor for open 4f shells, so it melted Y in place of Eu, and only the DFT relaxation tells the two apart. There Eu is trivalent, with its 4f electrons held in the core, so their levels are left out of the gap. Our DFT code has no PAW file of Eu, Gd or Yb with 4f in the core, so VASP calculated these cells. The undoped ones are our DFT code's.", "check_against_measurements": "This method missed its check: for six elements, differences between mean shifts were 0.32 V off, where 0.25 was allowed and predicting no change gives 0.44. That supports a large change's direction, and not its size. The other quantities are unchecked. No measured shift was compared for Eu. No measured shift was compared for Ga.", "limits": "There is no silicon channel, gate metal or fixed charge, and the layer was put at the interface by hand. The potentials have no explicit long-range electrostatics. PET-MAD's energies favour large dipoles more than r²SCAN's do, so it probably exaggerates differences between layers. The slab's free faces can set its gap. The melt's height is fixed by an assumed volume for each oxide, which the added thickness mostly repeats.", "note": "This is one small glass. Its step scatters from glass to glass by 0.6 to 1.2 V, depending on the layer, so only the mean of many is a prediction. A state's shares are of its weight inside VASP's PAW spheres, and another division would give other shares.", "zero_of_the_shifts": "The blank only adds HfO₂ to HfO₂, which should shift nothing, yet its vacuum step lies 0.26 ± 0.05 V from that of the stack with no layer, for an unknown cause. So the zero of these shifts is unsure by about that much, and those from the blank were mostly more negative than the measured ones. This layer's mean shift is negative from the blank and positive from the stack with no layer, so the calculation doesn't show which way it moves a threshold.", "threshold_shift_of_all_cells_V": {"mean": -0.096, "standard_error": 0.076, "cells": 128, "mean_from_the_stack_with_no_layer": 0.169}, "r2SCAN": {"vacuum_step_hafnia_less_silica_eV": 0.021, "slab_gap_eV": 3.593, "highest_filled_state_shares": {"O": 0.94, "Si": 0.0, "Hf": 0.06, "Ga": 0.0, "Eu": 0.0}, "lowest_empty_state_shares": {"O": 0.49, "Si": 0.13, "Hf": 0.02, "Ga": 0.33, "Eu": 0.03}, "threshold_shift_V": -1.716, "largest_force_left_eV_per_angstrom": 0.434, "dopants": {"Eu": {"effective_coordination_number": 5.42, "oxygen_bond_angstrom": 2.299, "share_of_its_oxygens_on_Si": 0.42, "share_of_its_oxygens_on_Hf": 0.67}, "Ga": {"effective_coordination_number": 3.85, "oxygen_bond_angstrom": 1.857, "share_of_its_oxygens_on_Si": 0.45, "share_of_its_oxygens_on_Hf": 0.45}}, "Si_O_Si_bridges": 42, "oxygens_on_one_Si": 12, "O_O_bonds": 0}, "structure_from_the_learned_potentials": {"cell_angstrom": [10.5, 10.5, 29.0], "elements": "O O O O O Si Si O O O O O O O Si O O Si O O O Si Si Si Si O O Si O O O Si O Si O O O O O O O Si O O O Si O Si O O Si Si O O Si O Si O O Si Si O O O Si O Si O O Si O Si O O O O Hf Hf O Hf Hf O O O O O O O O Hf O O Hf Hf O Hf O Hf Hf O O O Hf O Hf Hf O Hf O Hf O O O O Hf O Hf Hf O Hf O Hf O Hf O O O O O O O O O O O O O O O Hf Hf Hf O O O O O O O Ga Eu Ga Ga O O Ga O Ga O Eu O O Ga O", "tags": "00010000110000011110000101110100111110010010011010111110110100111001111021121221221111122221212221111121122211212212122211121112221211222121211211111111111111111111", "positions_angstrom": [[8.595, 2.858, 5.324], [7.49, 2.323, 7.634], [4.572, 2.184, 7.918], [5.144, 7.125, 12.308], [8.938, 7.068, 8.575], [7.246, 3.088, 6.225], [4.482, 1.883, 6.329], [7.182, 4.684, 6.507], [7.408, 3.541, 11.8], [5.575, 2.275, 10.452], [0.291, 10.341, 7.988], [3.583, 8.041, 5.872], [9.866, 8.601, 6.282], [5.073, 6.066, 6.436], [10.054, 2.414, 5.926], [9.908, 4.188, 11.663], [1.192, 8.169, 15.226], [4.822, 1.477, 9.322], [1.771, 3.951, 12.071], [5.875, 2.416, 5.645], [7.478, 7.368, 6.474], [3.532, 6.531, 6.476], [8.811, 2.454, 8.556], [5.663, 8.372, 11.42], [6.568, 6.095, 7.01], [8.679, 3.777, 9.449], [5.409, 10.487, 8.987], [0.812, 4.053, 10.76], [2.935, 6.519, 7.996], [4.713, 6.924, 14.899], [10.207, 0.818, 5.588], [3.209, 9.513, 6.459], [3.465, 4.938, 10.023], [9.963, 10.049, 11.978], [1.844, 0.043, 14.547], [0.255, 0.936, 11.905], [8.956, 1.145, 9.463], [2.65, 5.409, 5.662], [6.499, 6.269, 8.631], [1.086, 2.683, 9.973], [4.184, 0.282, 6.084], [2.167, 3.931, 6.203], [0.948, 5.37, 9.802], [8.343, 9.506, 8.101], [10.048, 2.59, 7.536], [7.647, 6.866, 9.616], [4.879, 3.722, 12.514], [9.527, 10.202, 8.998], [8.105, 5.896, 10.81], [0.786, 3.398, 5.5], [3.954, 7.12, 13.438], [2.661, 1.461, 14.116], [9.822, 9.466, 10.428], [4.305, 8.702, 10.516], [1.607, 9.022, 13.911], [2.064, 4.099, 7.837], [3.998, 9.743, 9.354], [3.335, 0.733, 9.9], [1.741, 9.798, 5.864], [8.445, 4.342, 10.931], [8.673, 8.107, 7.306], [3.147, 9.31, 8.062], [0.427, 8.999, 12.802], [6.062, 9.514, 12.481], [7.03, 0.041, 13.312], [3.262, 2.797, 5.798], [2.335, 5.307, 8.908], [6.914, 8.08, 10.424], [6.432, 1.499, 12.901], [6.01, 2.747, 11.976], [8.541, 10.25, 12.751], [0.245, 10.005, 6.398], [3.98, 2.726, 23.61], [9.138, 0.442, 17.253], [6.385, 2.737, 16.723], [1.538, 2.725, 23.67], [2.726, 3.275, 16.908], [2.687, 4.475, 23.245], [9.188, 7.974, 21.656], [1.015, 1.114, 19.429], [0.099, 6.224, 22.146], [9.228, 9.73, 23.606], [7.485, 4.707, 19.277], [10.429, 2.811, 19.955], [4.097, 1.656, 14.75], [4.969, 9.636, 20.033], [6.328, 7.986, 17.067], [9.228, 2.729, 23.608], [6.786, 2.727, 23.663], [2.686, 0.974, 23.244], [6.467, 0.977, 21.845], [5.498, 6.681, 19.79], [7.933, 4.476, 23.237], [10.119, 7.153, 16.227], [1.538, 9.723, 23.669], [0.101, 2.726, 22.14], [9.19, 0.983, 21.652], [9.488, 4.494, 19.197], [5.395, 1.048, 16.102], [6.139, 0.158, 17.744], [0.505, 8.218, 17.768], [1.381, 4.321, 18.097], [2.687, 7.973, 23.246], [9.949, 5.378, 15.211], [3.91, 7.872, 19.544], [5.349, 6.227, 22.136], [6.463, 4.477, 21.846], [7.934, 7.976, 23.238], [3.424, 7.883, 17.604], [7.723, 9.621, 17.061], [3.94, 0.977, 21.658], [2.585, 2.285, 19.839], [6.787, 6.227, 23.661], [3.98, 9.729, 23.615], [9.936, 8.023, 19.421], [3.938, 7.981, 21.659], [4.252, 0.923, 19.441], [7.936, 0.977, 23.235], [1.215, 0.976, 21.854], [0.102, 9.724, 22.139], [10.415, 6.13, 20.05], [2.502, 4.498, 19.773], [1.092, 1.528, 17.393], [5.349, 2.726, 22.137], [6.031, 5.435, 17.244], [4.121, 9.818, 15.956], [8.735, 8.339, 15.803], [1.213, 4.477, 21.859], [1.54, 6.224, 23.676], [3.983, 6.227, 23.612], [0.105, 9.825, 20.023], [6.788, 9.727, 23.664], [3.823, 4.355, 15.759], [2.556, 10.253, 18.998], [9.185, 4.483, 21.653], [3.936, 4.481, 21.656], [9.228, 6.226, 23.617], [8.114, 8.517, 18.809], [1.215, 7.971, 21.857], [7.027, 6.684, 18.432], [5.349, 9.728, 22.14], [5.921, 3.681, 18.368], [3.943, 1.739, 17.514], [6.465, 7.978, 21.847], [3.024, 5.874, 13.12], [6.878, 10.47, 14.954], [9.082, 6.276, 17.89], [3.95, 4.217, 18.46], [9.117, 3.536, 17.404], [5.436, 5.124, 15.485], [2.106, 9.653, 16.896], [9.872, 1.956, 16.667], [8.427, 4.161, 15.723], [9.423, 2.68, 14.996], [5.458, 2.5, 19.953], [1.816, 1.446, 11.09], [1.78, 2.647, 14.886], [3.506, 4.67, 11.837], [3.05, 8.481, 13.381], [0.34, 3.92, 13.874], [2.633, 6.423, 19.959], [2.874, 1.46, 12.528], [4.706, 8.152, 16.309], [7.056, 4.804, 14.768]]}, "structure_after_r2SCAN": {"cell_angstrom": [10.5, 10.5, 29.0], "elements": "O O O O O Si Si O O O O O O O Si O O Si O O O Si Si Si Si O O Si O O O Si O Si O O O O O O O Si O O O Si O Si O O Si Si O O Si O Si O O Si Si O O O Si O Si O O Si O Si O O O O Hf Hf O Hf Hf O O O O O O O O Hf O O Hf Hf O Hf O Hf Hf O O O Hf O Hf Hf O Hf O Hf O O O O Hf O Hf Hf O Hf O Hf O Hf O O O O O O O O O O O O O O O Hf Hf Hf O O O O O O O Ga Eu Ga Ga O O Ga O Ga O Eu O O Ga O", "tags": "00010000110000011110000101110100111110010010011010111110110100111001111021121221221111122221212221111121122211212212122211121112221211222121211211111111111111111111", "positions_angstrom": [[8.595, 2.858, 5.324], [7.49, 2.323, 7.634], [4.572, 2.184, 7.918], [5.252, 7.035, 12.188], [8.938, 7.068, 8.575], [7.246, 3.088, 6.225], [4.482, 1.883, 6.329], [7.182, 4.684, 6.507], [7.464, 3.507, 11.744], [5.698, 2.201, 10.412], [0.291, 10.341, 7.988], [3.583, 8.041, 5.872], [9.866, 8.601, 6.282], [5.073, 6.066, 6.436], [10.054, 2.414, 5.926], [9.946, 4.176, 11.588], [1.135, 7.878, 15.005], [4.879, 1.448, 9.298], [1.834, 3.676, 11.957], [5.875, 2.416, 5.645], [7.478, 7.368, 6.474], [3.532, 6.531, 6.476], [8.811, 2.454, 8.556], [5.688, 8.342, 11.35], [6.568, 6.095, 7.01], [8.686, 3.811, 9.4], [5.432, 10.452, 8.928], [0.822, 3.98, 10.693], [2.935, 6.519, 7.996], [4.941, 6.615, 14.745], [10.207, 0.818, 5.588], [3.209, 9.513, 6.459], [3.482, 4.868, 9.976], [10.072, 10.029, 11.951], [1.959, -0.235, 14.536], [0.252, 0.99, 11.981], [8.937, 1.142, 9.462], [2.65, 5.409, 5.662], [6.499, 6.269, 8.631], [1.008, 2.599, 9.885], [4.184, 0.282, 6.084], [2.167, 3.931, 6.203], [0.973, 5.354, 9.82], [8.343, 9.506, 8.101], [10.048, 2.59, 7.536], [7.656, 6.862, 9.607], [4.92, 3.541, 12.497], [9.527, 10.202, 8.998], [8.109, 5.903, 10.81], [0.786, 3.398, 5.5], [4.094, 6.92, 13.341], [2.74, 1.194, 14.116], [9.917, 9.49, 10.395], [4.317, 8.679, 10.477], [1.694, 8.794, 13.807], [2.064, 4.099, 7.837], [4.008, 9.755, 9.344], [3.394, 0.752, 9.892], [1.741, 9.798, 5.864], [8.473, 4.352, 10.897], [8.673, 8.107, 7.306], [3.147, 9.31, 8.062], [0.617, 8.964, 12.619], [6.087, 9.48, 12.401], [7.138, -0.092, 13.236], [3.262, 2.797, 5.798], [2.335, 5.307, 8.908], [6.952, 8.11, 10.36], [6.608, 1.406, 12.858], [6.12, 2.647, 11.956], [8.638, 10.079, 12.696], [0.245, 10.005, 6.398], [4.347, 2.251, 23.404], [9.388, -0.116, 17.124], [6.718, 2.316, 16.543], [1.905, 2.25, 23.464], [2.988, 2.942, 16.757], [3.054, 4.0, 23.039], [9.554, 7.5, 21.45], [1.415, 0.694, 19.35], [0.466, 5.749, 21.94], [9.595, 9.255, 23.4], [7.726, 4.233, 19.084], [10.785, 2.373, 19.783], [4.169, 1.381, 14.782], [5.309, 9.138, 19.854], [6.331, 7.641, 17.29], [9.594, 2.254, 23.403], [7.153, 2.252, 23.457], [3.053, 0.5, 23.038], [6.834, 0.502, 21.639], [5.828, 6.111, 19.652], [8.3, 4.002, 23.031], [10.208, 6.715, 16.062], [1.905, 9.248, 23.463], [0.468, 2.252, 21.934], [9.557, 0.508, 21.446], [9.754, 4.029, 19.054], [5.536, 0.612, 16.002], [6.295, -0.156, 17.709], [0.714, 7.684, 17.578], [1.653, 3.889, 17.948], [3.054, 7.499, 23.04], [10.253, 5.037, 15.052], [4.3, 7.368, 19.353], [5.716, 5.752, 21.93], [6.83, 4.002, 21.64], [8.301, 7.501, 23.032], [3.549, 7.447, 17.473], [7.88, 9.173, 17.148], [4.306, 0.502, 21.452], [2.955, 1.9, 19.698], [7.154, 5.752, 23.456], [4.347, 9.254, 23.41], [10.249, 7.525, 19.279], [4.305, 7.506, 21.453], [4.656, 0.459, 19.266], [8.303, 0.502, 23.03], [1.582, 0.501, 21.648], [0.469, 9.25, 21.933], [10.789, 5.64, 19.862], [2.75, 4.079, 19.65], [1.358, 1.051, 17.299], [5.716, 2.252, 21.931], [6.394, 4.996, 16.991], [4.344, 9.45, 15.856], [8.643, 7.786, 15.87], [1.58, 4.003, 21.653], [1.907, 5.749, 23.471], [4.35, 5.752, 23.407], [0.5, 9.324, 19.81], [7.155, 9.253, 23.458], [4.025, 4.078, 15.623], [2.94, 9.917, 18.822], [9.552, 4.008, 21.448], [4.303, 4.006, 21.45], [9.595, 5.751, 23.412], [8.388, 8.031, 18.751], [1.582, 7.496, 21.651], [7.326, 6.194, 18.278], [5.716, 9.253, 21.934], [6.098, 3.267, 18.226], [4.343, 1.541, 17.443], [6.832, 7.503, 21.641], [3.12, 5.722, 12.99], [7.016, 10.216, 14.847], [9.355, 5.803, 17.813], [4.221, 3.912, 18.331], [9.345, 3.019, 17.318], [5.638, 4.787, 15.256], [2.201, 9.215, 16.825], [10.129, 1.452, 16.626], [8.14, 3.212, 15.744], [9.408, 2.04, 14.955], [5.812, 2.075, 19.785], [1.838, 1.528, 11.145], [1.855, 2.369, 14.867], [3.558, 4.477, 11.766], [3.18, 8.272, 13.376], [0.182, 3.409, 13.783], [2.99, 5.988, 19.823], [2.926, 1.209, 12.523], [4.866, 7.756, 16.233], [7.212, 4.253, 14.542]]}, "run_times": ["melt and quench of 2 cells with the learned potential PET-MAD, 64 runs (164 atoms): 3,142 to 5,667 s each on 4 vCPUs (AMD EPYC).", "r²SCAN relaxation in VASP, 128 runs (164 atoms): 1,102 to 7,473 s each on 16 vCPUs (AMD EPYC, Intel Xeon).", "HSE06 single point in VASP, 4 runs (164 atoms): 1,458 to 1,995 s each on 16 vCPUs (AMD EPYC, Intel Xeon)."]}